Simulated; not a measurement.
{"formula": "Hg4TeS3", "space_group": "Pmn2_1", "property": "quasiparticle band gap", "method": {"name": "G₀W₀ from HSE06, without phonons or spin–orbit coupling", "program": "dft"}, "notes": ["Spin–orbit coupling on Hg and Te can narrow the gap by tenths of an eV or more where their p or d states form a band edge, above all a degenerate one.", "The DFT code gives the quasiparticle levels, and our own scripts extrapolate them in plane waves and k-points and interpolate them onto a denser mesh of k-points."], "caution": "Some of these results are doubtful; see the notes after them.", "structure": {"cell": {"a": 8.534, "b": 7.395, "c": 7.014}, "sites": [["Hg", "2a", 0, 0.1493, 0], ["Hg", "2a", 0, 0.8071, 0.4663], ["Hg", "4b", 0.2368, 0.656, 0.9555], ["Te", "2a", 0, 0.1641, 0.5985], ["S", "2a", 0, 0.8191, 0.0993], ["S", "4b", 0.2459, 0.3345, 0.0929]], "relaxed_in": "r²SCAN+rVV10", "starting_structure": "a calculated one from the Alexandria database"}, "values": {"band_gap_eV": 0.32, "gap_type": "direct", "valence_top_at": "Γ", "conduction_bottom_at": "Γ", "least_direct_gap_eV": 0.32, "numerical_error_eV": 0.07, "quasiparticle_weight_at_valence_top": 0.72, "quasiparticle_weight_at_conduction_bottom": 0.75, "gap_between_the_same_states_in_HSE06_eV": 0.29, "gap_between_the_same_states_with_bare_exchange_eV": 5.3, "band_gap_with_spin_orbit_eV": null}, "ground_state": {"method": "r²SCAN+rVV10", "program": "dft", "energy_above_hull_meV_per_atom": 46, "band_gap_eV": 0.0, "band_gap_with_spin_orbit_eV": 0.0, "magnetic_order": "none"}, "notes_on_the_results": {"notes": ["On 16 k-points, with the screening and the empty bands cut off at 100 eV, G₀W₀'s gap is an unconverged 0.16 eV. Extrapolating the mesh, from 8 and 16 points, changes that by +0.05 eV. Extrapolating the basis, by runs with harder PAW files and cutoffs of up to 260 eV on a coarser mesh, and by a remainder that is fitted to higher cutoffs in small cells, changes it by +0.11 eV. The numerical error is about ±0.07 eV, mostly from the basis.", "A gap as narrow as HSE06's screens too strongly, and one step of GW from it is unreliable.", "The gap with spin–orbit coupling isn't given. The coupling's effect is taken from r²SCAN's band edges, and without a hybrid the crystal has hardly any gap.", "The remaining notes are on the crystal's structure and ground state.", "The ground state's bands, in r²SCAN+rVV10, touch or overlap only slightly, and that functional can close a real gap."], "on_the_method": {"known_error": "We have no test from so narrow a gap in HSE06, and in our tests on six crystals whose gaps in r²SCAN are too narrow to start from, G₀W₀ from HSE06 without spin–orbit coupling was 0.1 to 0.5 eV wider than the measured gap."}}, "run_times": {"this_property": ["G₀W₀@HSE06 quasiparticle energies with their ground state, 4 runs (16 atoms): from 46 s (2 k-points, 1,195 bands, 105 eV screening cutoff) to 2.5 min (16 k-points, 1,119 bands, 100 eV screening cutoff) on 16 vCPUs (AMD EPYC), summing to 5.7 min.", "G₀W₀@HSE06 quasiparticle energies with their ground state (16 atoms, 2 k-points, 1,119 bands, 100 eV screening cutoff): 58 s on 4 vCPUs (AMD EPYC).", "G₀W₀@HSE06 quasiparticle energies with their ground state (16 atoms, 2 k-points, 4,328 bands, 260 eV screening cutoff): 3.1 min on 60 vCPUs (Intel Xeon).", "r²SCAN+rVV10 single point with band energies (16 atoms, 120 k-points, bands at 1 k-point): 17 s on 16 vCPUs (AMD EPYC).", "r²SCAN single point (16 atoms, 24 k-points): 18 s on 4 vCPUs (AMD EPYC).", "r²SCAN single point (16 atoms, 200 k-points): 20 s on 16 vCPUs (AMD EPYC).", "r²SCAN single point with band energies, 3 runs (16 atoms, 120 k-points): from 17 s (bands at 7 k-points) to 42 s (bands at 126 k-points) on 16 vCPUs (AMD EPYC), summing to 78 s.", "Together these used 5.2 vCPU-hours."]}}